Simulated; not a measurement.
{"material": "ZrO2 with Ca on 3.12% of the cation sites and compensating vacancies on 1.56% of the O sites, as a (001) film at +3% biaxial strain", "wanted": "its permittivity, stiffness and piezoelectric constants", "series": ["Fluorite oxides with 1 Ca on cation sites and 1 anion vacancy, in a cell of 32 formula units, as a (001) film at +3% strain: the host changes", "ZrO2 with 1 X on cation sites and 1 anion vacancy, in a cell of 32 formula units, as a (001) film at +3% strain: the element X changes", "ZrO2 with 1 Ca on cation sites and 1 anion vacancy, in a cell of 32 formula units, as a (001) film: the strain changes"], "method": "Plane-wave PAW DFT in our DFT code, at 0 K, in a neutral periodic cell of 32 formula units, Zr31CaO63, with a smooth cutoff centred at 570 eV (510 in HSE06). Structures were searched with the learned potential PET-MAD, and relaxed on the forces of r²SCAN+rVV10. The cations are in one fixed quasi-random arrangement. Vacancies and guest anions are on the lowest sites that a search of each stress-free phase found. The search for the tetragonal phase leans against forms in which Hf and Zr lose their eighth bond, so such a form can lie lower. The film is a bulk cell with no surfaces, whose plane is held at this strain from the same composition's stress-free polar phase (positive is tensile). It can stretch and shear out of that plane. The other phases are clamped to that plane, each in the lowest of the orientations that fit it best. One that wasn't found may last in an orientation that fits less well. Values in r²SCAN, PBEsol and LDA are each relaxed again in that functional, on its own lattice. Gaps are between the last filled and the first empty level on four k-points that include Γ, after a search for lower electronic states, and HSE06's are on the r²SCAN+rVV10 structures. Optical permittivities and Born charges are by perturbation theory, on k-points that our DFT code refines. The ions' harmonic response, the stiffness and the Berry phases are by finite differences on the k-point (¼, ¼, ¼).", "definitions": "Permittivities are relative and at fixed strain, stiffnesses are at fixed field, and piezoelectric constants are the proper ones. All are those of one domain, with no part from moving walls, hopping defects or a change of phase. Axes 1, 2 and 3 are x, y and z, which lie along or near each cell's a, b and c. In the polar phase a is the long axis, and c points along the polarisation as counted from the fluorite structure. The tetragonal phase has a cell like the fluorite's, and its fourfold axis is that of its largest shift, which is usually a. d33f is along the normal of the film, with the plane across it clamped. A mean is a third of the trace. Stiffnesses are the slopes of the stress in the strained state, and C13 is that of σ3. The effective polar frequency is that at which one vibration with all the Born charges' strength would give the ions' part of the permittivity. The shifts are means along axis 3, for a field or a strain along it, and linearity is tested only there. Coordinations are Hoppe's effective ones.", "known_errors": ["Mean errors of r²SCAN+rVV10 against measurements at room temperature, with marks that were set beforehand: monoclinic and polar fluorites' static permittivity, 17% on 4 values (mark 25%); bulk yttria-stabilised zirconia's static permittivity, 21% on 4 values (mark 20%) and 44% on 1 change with doping, which misses; doped tetragonal and cubic films' static permittivity, 41% on 6 values (mark 25%), which misses; yttria-stabilised zirconia's optical permittivity, 9% on 1 value (mark 10%).", "For HfO2 and its alloys alone, the sizes were off by these amounts: static permittivity −31 to +145% (8 values).", "For ZrO2 and its alloys alone, the sizes were off by these amounts: static permittivity −11 to +27% (6 values); optical permittivity +9% (1 value).", "Laboratories differ by up to about half on these permittivities. Stiffnesses, piezoelectric constants, strained films and uncompensated vacancies weren't checked against measurements.", "Against denser k-meshes, in one or two doped cells, the semilocal permittivities, stiffnesses and e33 moved by 0.2% at most, and the shears' e by under 2%, but the one k-point splits tetragonal HfO2's two equal principal values by up to 6%.", "In 16 polar cells VASP, along our DFT code's patterns of shifts, differed on average by 2.9% in the ions' part of ε33, 3.7% in e33 and 0.6% in C33.", "In 3 doped hafnias, the standard deviation between two or three quasi-random arrangements was 0 to 2% in the monoclinic phase's mean static permittivity, 1 to 5% in the polar one's, 18 to 39% in the tetragonal one's and 7 to 43% in e33.", "In 5 doped zirconias, the standard deviation between two or three quasi-random arrangements was 0 to 1% in the monoclinic phase's mean static permittivity, 1 to 10% in the polar one's, 2 to 7% in the tetragonal one's and 3 to 32% in e33."], "doubts": ["Some of these results are doubtful; see the notes after them."], "phases": {"polar orthorhombic (Pca2₁)": {"mean_static_permittivity": {"r²SCAN+rVV10": 29.3, "PBEsol": 31.0, "LDA": 28.2}, "static_permittivity_normal_to_the_film": {"r²SCAN+rVV10": 31.6, "PBEsol": 32.7, "LDA": 29.2}, "static_permittivity_11_22_33": {"r²SCAN+rVV10": [22.5, 33.9, 31.6], "PBEsol": [24.1, 36.4, 32.7], "LDA": [23.2, 32.0, 29.2]}, "mean_optical_permittivity": {"r²SCAN+rVV10": 4.96, "PBEsol": 5.41, "LDA": 5.42}, "e33_C_per_m2": {"r²SCAN+rVV10": -2.42, "PBEsol": -2.37, "LDA": -2.43}, "e31_C_per_m2": {"r²SCAN+rVV10": -3.68, "PBEsol": -3.66, "LDA": -2.73}, "e32_C_per_m2": {"r²SCAN+rVV10": -2.51, "PBEsol": -2.5, "LDA": -2.16}, "e15_C_per_m2": {"r²SCAN+rVV10": -0.68, "PBEsol": -0.72, "LDA": -0.56}, "e24_C_per_m2": {"r²SCAN+rVV10": 0.4, "PBEsol": 0.43, "LDA": 0.49}, "d33f_pm_per_V": {"r²SCAN+rVV10": -8.05, "PBEsol": -8.38, "LDA": -7.76}, "C11_C22_C33_GPa": {"r²SCAN+rVV10": [161, 324, 320], "PBEsol": [158, 310, 308], "LDA": [238, 338, 318]}, "C23_C13_C12_GPa": {"r²SCAN+rVV10": [96, 48, 27], "PBEsol": [94, 50, 29], "LDA": [103, 77, 65]}, "C44_C55_C66_GPa": {"r²SCAN+rVV10": [72, 42, 77], "PBEsol": [68, 38, 73], "LDA": [75, 60, 88]}, "gap_eV": {"r²SCAN+rVV10": 3.85, "PBEsol": 3.48, "LDA": 3.37, "HSE06": 4.99}, "lattice_constants_A": {"r²SCAN+rVV10": [5.431, 5.217, 5.019], "PBEsol": [5.417, 5.206, 5.004], "LDA": [5.37, 5.171, 4.954]}, "no_value": {"r²SCAN": "It relaxed to a structure nearer to the monoclinic phase. It ended 0.09 Å rms from the pure monoclinic phase, with 0 atoms over 0.7 Å from its sites, and 12% of the way to the tetragonal phase."}, "what_explains_them_in_r²SCAN+rVV10": {"angles_deg": [90.0, 89.7, 90.0], "volume_per_cation_site_A3": 35.55, "density_g_per_cm3": 5.657, "by_element": {"Ca": {"coordination": 5.9, "bond_A": 2.335, "bader_charge_e": 1.59, "mean_born_charge_e": 2.54, "shift_against_O_pm_per_MV_per_cm": 1.25, "shift_against_O_pm_per_percent_of_strain": -2.7}, "Zr": {"coordination": 6.3, "bond_A": 2.152, "bader_charge_e": 2.69, "mean_born_charge_e": 5.34, "shift_against_O_pm_per_MV_per_cm": 1.2, "shift_against_O_pm_per_percent_of_strain": -1.63}, "O": {"coordination": 3.2, "bond_A": 2.156, "bader_charge_e": -1.35, "mean_born_charge_e": -2.67}}, "mean_stress_in_the_plane_GPa": 10.5, "anions'_mean_polar_shift_A": 0.23, "vacancies'_and_guest_anions'_sites": [{"what": "anion vacancy", "bonded_sites": ["Ca", "Zr", "Zr"], "nearest_dopant_A": 2.1}], "effective_polar_frequency_per_cm": 269, "ions'_part_of_the_permittivity_33": {"linear": 26.7, "between fields of ±1 MV/cm": 26.7}, "with_the_ions_clamped": {"e33_C_per_m2": 0.53, "C33_GPa": 387}, "ions'_part_of_e33_C_per_m2": {"linear": -2.95, "between strains of ±0.5%": -2.95}}}, "tetragonal (P4₂/nmc)": {"not_found": "It distorted past our own limits for counting it as that phase. It ended 0.43 Å rms from the pure tetragonal phase, with 10 atoms over 0.7 Å from its sites, and 28% of the way to the antipolar phase."}, "monoclinic (P2₁/c)": {"orientation": "It has its long axis (when stress-free) in the film's plane and its twofold axis in the film's plane.", "mean_static_permittivity": {"r²SCAN+rVV10": 19.9, "r²SCAN": 20.4, "PBEsol": 20.8, "LDA": 19.5}, "static_permittivity_normal_to_the_film": {"r²SCAN+rVV10": 21.7, "r²SCAN": 22.2, "PBEsol": 22.7, "LDA": 21.4}, "static_permittivity's_principal_values": {"r²SCAN+rVV10": [16.9, 21.0, 21.8], "r²SCAN": [17.5, 21.6, 22.2], "PBEsol": [17.8, 21.8, 22.8], "LDA": [16.7, 20.4, 21.4]}, "mean_optical_permittivity": {"r²SCAN+rVV10": 4.79, "r²SCAN": 4.77, "PBEsol": 5.2, "LDA": 5.19}, "gap_eV": {"r²SCAN+rVV10": 4.13, "r²SCAN": 4.2, "PBEsol": 3.67, "LDA": 3.64, "HSE06": 5.24}, "lattice_constants_A": {"r²SCAN+rVV10": [5.431, 5.217, 5.124], "r²SCAN": [5.447, 5.228, 5.137], "PBEsol": [5.417, 5.206, 5.116], "LDA": [5.37, 5.171, 5.078]}, "what_explains_them_in_r²SCAN+rVV10": {"angles_deg": [90.0, 99.6, 90.0], "volume_per_cation_site_A3": 35.79, "density_g_per_cm3": 5.62, "by_element": {"Ca": {"coordination": 5.9, "bond_A": 2.285, "bader_charge_e": 1.58, "mean_born_charge_e": 2.54, "shift_against_O_pm_per_MV_per_cm": 0.6}, "Zr": {"coordination": 6.6, "bond_A": 2.143, "bader_charge_e": 2.68, "mean_born_charge_e": 5.26, "shift_against_O_pm_per_MV_per_cm": 0.66}, "O": {"coordination": 3.4, "bond_A": 2.148, "bader_charge_e": -1.34, "mean_born_charge_e": -2.63}}, "mean_stress_in_the_plane_GPa": 3.5, "vacancies'_and_guest_anions'_sites": [{"what": "anion vacancy", "bonded_sites": ["Ca", "Zr", "Zr"], "nearest_dopant_A": 2.1}], "effective_polar_frequency_per_cm": 338, "ions'_part_of_the_permittivity_33": {"linear": 16.8, "between fields of ±1 MV/cm": 16.9}}}}, "changes": {"from": "ZrO2 with Ca on 3.12% of the cation sites and compensating vacancies on 1.56% of the O sites, as a (001) film at 0% biaxial strain", "the polar phase's static permittivity normal to the film": {"r²SCAN+rVV10": 4.0, "PBEsol": 4.3, "LDA": 2.4, "methods_agree_on_the_sign": "yes"}, "the polar phase's e33, in C/m²": {"r²SCAN+rVV10": -0.93, "PBEsol": -0.99, "LDA": -0.81, "methods_agree_on_the_sign": "yes"}, "the polar phase's d33 with its plane clamped, in pm/V": {"r²SCAN+rVV10": -4.03, "PBEsol": -4.54, "LDA": -3.4, "methods_agree_on_the_sign": "yes"}}, "r²SCAN+rVV10_structure_of_the_polar_phase": {"cell_A": [[10.862, 0.0, 0.0], [0.0, 10.433, 0.0], [0.048, -0.001, 10.038]], "fractional_positions": {"Ca": "0.9865 0.9890 0.9946", "Zr": "0.9855 0.9938 0.4988; 0.0142 0.7593 0.7517; 0.0122 0.7566 0.2468; 0.9826 0.4936 0.9934; 0.9814 0.4997 0.5046; 0.0136 0.2570 0.7496; 0.0090 0.2692 0.2697; 0.7678 0.9935 0.7499; 0.7658 0.9931 0.2476; 0.7375 0.7594 0.0027; 0.7351 0.7586 0.4992; 0.7620 0.4926 0.7511; 0.7645 0.4944 0.2478; 0.7339 0.2524 0.9981; 0.7315 0.2533 0.4994; 0.4851 0.9905 0.0016; 0.4837 0.9918 0.5017; 0.5171 0.7571 0.7508; 0.5141 0.7568 0.2520; 0.4897 0.4975 0.9979; 0.4856 0.4940 0.4978; 0.5145 0.2564 0.7495; 0.5143 0.2552 0.2505; 0.2617 0.9874 0.7561; 0.2625 0.9895 0.2542; 0.2354 0.7543 0.9992; 0.2327 0.7548 0.4985; 0.2652 0.4956 0.7465; 0.2645 0.4906 0.2476; 0.2538 0.2594 0.9903; 0.2370 0.2537 0.5004", "O": "0.8564 0.8542 0.8695; 0.8939 0.8622 0.6241; 0.8570 0.8657 0.3783; 0.8795 0.8448 0.1300; 0.9304 0.5926 0.8232; 0.8167 0.5964 0.5766; 0.9286 0.5955 0.3284; 0.8160 0.5892 0.0726; 0.8561 0.3614 0.8775; 0.8925 0.3640 0.6273; 0.8583 0.3602 0.3773; 0.9014 0.3607 0.1278; 0.9209 0.1024 0.8112; 0.8156 0.0923 0.5677; 0.9340 0.0953 0.3198; 0.8181 0.1020 0.0822; 0.6085 0.8898 0.8774; 0.6425 0.8870 0.6266; 0.6059 0.8870 0.3778; 0.6385 0.8915 0.1267; 0.6789 0.6528 0.8276; 0.5678 0.6547 0.5750; 0.6804 0.6545 0.3251; 0.5687 0.6563 0.0780; 0.6075 0.3889 0.8746; 0.6424 0.3868 0.6256; 0.6071 0.3881 0.3753; 0.6466 0.3851 0.1261; 0.6746 0.1529 0.8263; 0.5669 0.1531 0.5772; 0.6778 0.1539 0.3264; 0.5638 0.1538 0.0768; 0.3620 0.8599 0.8791; 0.3916 0.8628 0.6299; 0.3576 0.8591 0.3791; 0.3925 0.8612 0.1288; 0.4309 0.5970 0.8260; 0.3188 0.5952 0.5748; 0.4292 0.5922 0.3231; 0.3168 0.5882 0.0735; 0.3636 0.3637 0.8690; 0.3946 0.3609 0.6211; 0.3560 0.3587 0.3713; 0.3988 0.3618 0.1207; 0.4212 0.1016 0.8353; 0.3162 0.0958 0.5828; 0.4272 0.0946 0.3298; 0.3068 0.0936 0.0814; 0.1202 0.8770 0.8706; 0.1411 0.8905 0.6230; 0.1061 0.8855 0.3757; 0.1460 0.8789 0.1305; 0.1790 0.6480 0.8277; 0.0692 0.6551 0.5787; 0.1814 0.6509 0.3273; 0.0704 0.6448 0.0798; 0.1115 0.3852 0.8818; 0.1463 0.3847 0.6293; 0.1073 0.3951 0.3818; 0.1482 0.3504 0.1337; 0.1683 0.1447 0.8461; 0.0676 0.1577 0.5745; 0.1740 0.1515 0.3267"}}, "notes_on_the_results": {"doubts": ["The polar phase's softest strain has a modulus of 37 GPa in r²SCAN+rVV10, 33 GPa in PBEsol and 54 GPa in LDA, so the constants d that involve it are uncertain."]}, "run_times": ["one phase's search with PET-MAD, and its r²SCAN+rVV10 relaxations in our DFT code, 6 runs (95 atoms): 560 to 1,906 s each on 4 vCPUs (AMD EPYC).", "one phase's r²SCAN+rVV10 relaxations in our DFT code as a clamped film, with starts and steps from PET-MAD, 3 runs (95 atoms): 162 to 241 s each on 8 vCPUs (AMD EPYC).", "r²SCAN+rVV10 relaxations and responses to fields and strains, for 2 phases, in our DFT code (95 atoms): 2,081 s on 16 vCPUs (AMD EPYC).", "the phases relaxed again in r²SCAN, in our DFT code, with steps from PET-MAD (95 atoms): 344 s on 8 vCPUs (AMD EPYC).", "r²SCAN relaxations and responses to fields and strains, for 1 phase, in our DFT code (95 atoms): 371 s on 16 vCPUs (AMD EPYC).", "the phases relaxed again in PBEsol, in our DFT code, with steps from PET-MAD (95 atoms): 136 s on 8 vCPUs (AMD EPYC).", "PBEsol relaxations and responses to fields and strains, for 2 phases, in our DFT code (95 atoms): 912 s on 16 vCPUs (AMD EPYC).", "the phases relaxed again in LDA, in our DFT code, with steps from PET-MAD (95 atoms): 160 s on 8 vCPUs (AMD EPYC).", "LDA relaxations and responses to fields and strains, for 2 phases, in our DFT code (95 atoms): 791 s on 16 vCPUs (AMD EPYC).", "HSE06 single points in our DFT code, with a search for lower electronic states (95 atoms): 22 s on one H200."]}